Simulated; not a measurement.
{"formula": "VNi6Zn", "space_group": "P4/mmm", "property": "magnetic moments under pressure", "method": {"name": "r²SCAN, from cells of slightly less and more volume with the shape and atoms relaxed, at 0 K", "program": "dft", "known_error": "In our tests of r²SCAN on three strongly magnetic metals, the net moment's fall with pressure was within 12% of the measured one in two of them, but three times too small in YFe₂, and in 29 crystals whose d ln m/d ln V was 1 or more, another meta-GGA found no magnetic order in half, and typically differed by a factor of two in the rest."}, "caution": "The crystal's structure or ground state is in some doubt; see the notes after the results.", "structure": {"cell": {"a": 3.532, "c": 6.979}, "sites": [["V", "1a", 0, 0, 0], ["Ni", "1c", 0.5, 0.5, 0], ["Ni", "1d", 0.5, 0.5, 0.5], ["Ni", "4i", 0, 0.5, 0.2448], ["Zn", "1b", 0, 0, 0.5]], "relaxed_in": "r²SCAN", "starting_structure": "a calculated one from the Alexandria database"}, "values": {"log_moment_slope_with_log_volume": 2.93, "hydrostatic_bulk_modulus_GPa": 217}, "ground_state": {"method": "r²SCAN", "program": "dft", "energy_above_hull_meV_per_atom": 0, "magnetic_order": "ferrimagnetic", "kind_of_order_is_decided_in_this_method": false}, "notes_on_the_results": {"notes": ["With 2% less and more volume (steps of 0.02 in ln V), and the shape and atoms relaxed, in the same magnetic order, the pressure changes by +4.54 and −4.12 GPa, which is a bulk modulus of 217 GPa. Each 1% of volume changes a by 0.34% and c by 0.33%.", "The integral of the spin density's size, which is 0.17 μB per atom, changes by −5.56% when squeezed and by +6.18% when stretched, so d ln m/d ln V is 2.93. The net moment changes by −0.005 and +0.005 μB per formula unit.", "The remaining notes are on the crystal's structure and ground state.", "The magnetic order is undecided, since the lowest states are too close to rank with confidence. DFT often gives a metal weak moments that the real one lacks, so this one's may not be real."]}, "run_times": {"this_property": ["r²SCAN relaxation in a fixed cell, 5 runs (8 atoms, 980 k-points, spin-polarised): from 11 s (1 step) to 20 s (3 steps) on 16 vCPUs (AMD EPYC), summing to 83 s."]}}